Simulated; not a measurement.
{"formula": "Sc4CoRh2In", "space_group": "R-3m", "property": "magnetocrystalline anisotropy and orbital moments", "method": {"name": "r²SCAN with spin–orbit coupling, in the projected form, by second variation, summed by tetrahedra", "program": "dft", "known_error": "On 20 ferromagnetic metals in our tests, given their measured structures and orders, it had the measured easy direction for 16 and the anisotropy constant within a factor of two for 10, but another order can reverse its sign. r²SCAN has no unique form for spins that can tilt. On 60 random magnets with small cells, in the DFT code but with smearing, older PAW data and coarser k-meshes, the spin–orbit part in its multicollinear form, which we trust less, differed from the projected form's by a median of 21%, and had the other sign for 6. In the projected form, second variation came within 10% of self-consistent runs for 56 of the 58 of those that had both."}, "notes": ["The anisotropy is for 0 K, and includes the dipolar energy. We haven't tested the orbital moments against measurements.", "An element's sites are numbered as they come in the structure.", "The remaining notes are on the crystal's structure and ground state.", "r²SCAN puts the magnetic metals Cr, Fe and Co too low in energy beside many of their compounds, so one that has been made can seem unstable, most of all where that element is among its competing phases.", "r²SCAN can give a metal moments that are too large, or that the real one lacks, and can choose the wrong order."], "values": {"anisotropy_constant_MJ_per_m3": -0.13, "anisotropy_energy_meV_per_magnetic_atom": -0.12, "easy_plane_at_right_angles_to": "c", "direction_is_clear_of_the_k_point_error": true, "orbital_moments_μB": {"spins along c": {"Sc1": -0.006, "Sc2": -0.007, "Co": 0.048, "Rh": 0.025}, "spins along a": {"Sc1": 0.0, "Sc2": -0.007, "Co": 0.047, "Rh": 0.025}}}, "structure": {"cell": {"a": 4.639, "c": 22.922}, "sites": [["Sc", "6c", 0, 0, 0.1163], ["Sc", "6c", 0, 0, 0.3689], ["Co", "3a", 0, 0, 0], ["Rh", "6c", 0, 0, 0.2499], ["In", "3b", 0, 0, 0.5]], "relaxed_in": "r²SCAN", "starting_structure": "a calculated one from the Alexandria database"}, "ground_state": {"method": "r²SCAN", "program": "dft", "energy_above_hull_meV_per_atom": 87, "magnetic_order": "antiferromagnetic"}, "notes_on_the_results": {"notes": ["In the calculated order, spins are parallel out to 8.04 Å, and opposed in all of the Co–Co pairs at 8.10 Å and in none at 9.28 Å. The real crystal's pattern can be another.", "Spin–orbit coupling is added to the collinear state by second variation. In r²SCAN the spin moments within atomic spheres are Sc1 ±0.07, Sc2 ±0.12, Co ±1.52, Rh ±0.32 μB. The magnetic atoms are taken to be those of Co.", "The spins lie in the plane at right angles to c. Along c they cost 0.119 meV per magnetic atom more, so K = −0.134 MJ/m³, to within about 0.016 from the k-points and how they are summed.", "In meV per magnetic atom, the energy along a less that along c is made of −0.085 from spin–orbit coupling in second variation with smearing, −0.029 from removing the smearing and −0.005 from the dipolar fields between the atoms (without a sample's shape). Half the change in each element's spin–orbit energy is Sc +0.004, Co +0.001, Rh −0.068, In −0.019. That splits what two elements cause together equally between them, and would add up to the first part if second order were exact.", "Orbital moments are means over a site's atoms, projected on orthogonalised (Löwdin) atomic orbitals, in second variation, and positive where parallel to the atom's spin.", "The dipolar part is summed over the spin density of the run without spin–orbit coupling. It leaves out each atom's field on itself, taking an atom to be all the points that lie nearest to it. With touching spheres as the atoms, it would be −0.006 meV per magnetic atom, in place of −0.005.", "In its projected form, r²SCAN sees the spin density only along the direction that is being tested, so a tilt of the spins away from that direction has no exchange field.", "The finest k-mesh has 1,024 points. The directions' energies are summed on it by tetrahedra, which have no smearing but converge more slowly with the k-mesh. The density, the spin and orbital moments and the elements' shares have a Gaussian smearing of 0.1 eV. The PAW data and the cutoff, of 561 eV, are the defaults of the DFT code."]}, "run_times": {"this_property": ["r²SCAN single point (16 atoms, 128 k-points, spin-polarised): 28 s on 4 vCPUs (Intel Xeon).", "NumPy and SciPy, dipolar sum over the spin density: 10 s on 4 vCPUs (Intel Xeon).", "r²SCAN single point with force-theorem magnetic anisotropy, continued from the converged state, 2 runs (16 atoms, 128 k-points, spin-polarised): 94 s and 5.0 min (1,024-point k-mesh for the non-self-consistent bands) on 4 vCPUs (Intel Xeon).", "Together these used 29 vCPU-minutes."]}}